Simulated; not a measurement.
{"formula": "Ni2(O3)(SO4)", "space_group": "Pmn2_1", "property": "orbital make-up of the electronic states", "method": {"name": "r²SCAN+U (U = 2.4 eV on Ni), with Löwdin's projections of the states", "program": "our DFT code", "known_error": "In our tests on eleven compounds of Cr to Ni, VASP's U, which acts on other orbitals than our DFT code's, gave the d states 1 to 9 points more of the valence edge, in one made the lowest empty state another band's, and moved the d states' centre up by up to 0.4 eV and the anion's p down by up to 0.6 in the five where those were compared, while another choice of orbitals often changes a share by 10 to 60% of itself."}, "notes": ["Our DFT code projects the states on free atoms' orbitals, made orthogonal by Löwdin's method, and our own script averages over energy, so counts and shares are approximate.", "A shell's centre is the mean energy of the middle 80% of its filled states, over all its element's atoms, and its marks are the means around their 10% and 90% points. Its count includes its share of the bonds, so a formally empty shell has one too.", "What a shell has below the lowest energy that is counted, as in the 2s bands of N, O and F, is left out, so its count can be short.", "Energies are from the valence-band top, and states are counted down to −12 eV. A shell may have gaps between its marks, so its centre is a mean and needn't be a level. Weight in a distant band can pull a mark far out, and the centre too.", "The U lowers the filled states of the shell that it acts on and raises the empty ones, so these figures depend on its size.", "The shares of the highest filled and the lowest empty state are means over any states that are degenerate with them. Those within 0.3 eV can differ, since a flatter band nearby can outweigh that state.", "The rest of the states lies in shells that aren't named, such as most elements' outer s, or in no orbital, as between the atoms. Most metals' empty p shells aren't projected on, so their neighbours' counts and shares take in part of that weight.", "The remaining notes are on the crystal's structure and ground state.", "In our tests on oxides of divalent Mn or Ni, the gap in r²SCAN with a U was mostly too narrow, by up to 1.8 eV.", "r²SCAN+U can choose the wrong magnetic order, or give one to a crystal that really has none."], "structure": {"cell": {"a": 8.008, "b": 6.266, "c": 4.122}, "sites": [["Ni", "4b", 0.1944, 0.1721, 0], ["S", "2a", 0, 0.5928, 0.1722], ["O", "2a", 0, 0.0022, 0.4001], ["O", "2a", 0, 0.3707, 1.0143], ["O", "2a", 0, 0.7576, 0.9254], ["O", "4b", 0.1526, 0.596, 0.3716], ["O", "4b", 0.1546, 0.1009, 0.5102]], "relaxed_in": "r²SCAN+U (U = 2.4 eV on Ni)", "starting_structure": "a calculated one from the Open Quantum Materials Database"}, "values": {"filled_shells": {"Ni 3d": {"electrons_per_atom": 8.2, "centre_eV": -3.25, "lower_mark_eV": -5.6, "upper_mark_eV": -1.6}, "S 3p": {"electrons_per_atom": 1.2, "centre_eV": -6.55, "lower_mark_eV": -8.0, "upper_mark_eV": -3.1}, "O 2p": {"electrons_per_atom": 4.7, "centre_eV": -3.75, "lower_mark_eV": -7.7, "upper_mark_eV": -0.6}}, "shares_within_0.3_eV_of_the_valence_band_top_percent": {"O 2p": 87, "Ni 3d": 11, "the rest": 2}, "shares_within_0.3_eV_of_the_conduction_band_bottom_percent": {"Ni 3d": 75, "O 2p": 18, "the rest": 6}, "shares_of_the_highest_filled_state_percent": {"O 2p": 87, "Ni 3d": 11, "the rest": 2}, "shares_of_the_lowest_empty_state_percent": {"Ni 3d": 63, "O 2p": 27, "S 3p": 1, "the rest": 9}}, "ground_state": {"method": "r²SCAN+U", "program": "our DFT code", "energy_above_hull_meV_per_atom": 243, "magnetic_order": "antiferromagnetic"}, "run_times": {"this_property": ["Our DFT code, r²SCAN+U single point with density of states (40 atoms, 48 k-points, 448-point k-mesh for the density of states, spin-polarised): 5.4 min on 16 vCPUs (AMD EPYC)."]}}